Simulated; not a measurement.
{"formula": "Ba2FeInO5", "space_group": "Imma", "property": "refractive index and optical absorption", "method": {"name": "r²SCAN+U by independent particles, moved to HSE06's gap, without excitons, local fields, phonons or spin–orbit coupling", "program": "dft", "known_error": "We have no test on magnets, and in our tests on 54 other crystals with direct gaps over 1.2 eV, it missed the refractive index measured below the gap by 3% on average."}, "notes": ["In a magnet one shift for all transitions is crude, and those within an ion's own shell, which colour many such crystals, are missing.", "Spin–orbit coupling, which is left out, may change the gap and this spectrum.", "The onsets share the error of HSE06's gap. In our tests on 44 magnetic insulators of 3d metals, HSE06 missed the measured gap, mostly an edge of absorption, by 0.7 eV on average, and was usually too wide.", "The remaining notes are on the crystal's structure and ground state.", "In our tests on oxides, the gap in r²SCAN with a U missed measured ones by 0.5 eV on average, and was about as often too wide as too narrow.", "r²SCAN+U can choose the wrong magnetic order, or give one to a crystal that really has none."], "structure": {"cell": {"a": 5.956, "b": 15.681, "c": 6.125}, "sites": [["Ba", "8h", 0, 0.1183, 0.5043], ["Fe", "4e", 0, 0.25, 0.0613], ["In", "4a", 0, 0, 0], ["O", "4c", 0.25, 0.25, 0.25], ["O", "8g", 0.25, 0.0124, 0.25], ["O", "8h", 0, 0.1436, 0.9293]], "relaxed_in": "r²SCAN+U (U = 2.5 eV on Fe)", "starting_structure": "a guess, made by putting other elements into another crystal's structure, and relaxing or resizing it with learned potentials"}, "values": {"refractive_index_at_long_wavelengths": 2.01, "electronic_permittivity": 4.05, "refractive_index_at_589_nm": 2.07, "refractive_index_at_589_nm_by_polarisation": {"along a": 2.06, "along b": 2.09, "along c": 2.07}, "birefringence_at_long_wavelengths": 0.024, "birefringence_at_589_nm": 0.027, "abbe_number": 22, "onset_of_direct_absorption_at_1_per_μm_eV": 3.89, "onset_above_band_gap_eV": 0.77, "onset_of_direct_absorption_at_10_per_μm_eV": 4.16, "direct_absorption_at_589_nm_per_μm": 0, "efficiency_of_an_ideal_solar_cell_0.5_μm_thick_by_direct_absorption_percent": 0.3}, "ground_state": {"method": "r²SCAN+U", "program": "dft", "energy_above_hull_meV_per_atom": 0, "magnetic_order": "antiferromagnetic"}, "notes_on_the_results": {"notes": ["Every transition is moved up by 0.79 eV, which makes the least direct gap 3.12 eV, as in HSE06. That is also its band gap.", "The transition across r²SCAN+U's least direct gap is forbidden or nearly so: its Kane energy 2|p|²/m is under 0.01 eV. The first transition at that point whose mean Kane energy is 1 eV or more lies 0.81 eV higher.", "Direct absorption that is under 1 per μm, but can still matter in a thick piece, begins at the least direct gap of 3.12 eV.", "Some polarisation reaches 1 per μm at 3.72 eV, and at 3.92 eV all of them do, a spread of 0.20 eV. By axis, it is first reached at 3.92 eV along a, 3.90 eV along b and 3.72 eV along c.", "Up to 10 eV, the mean ε₂, smoothed, has peaks of 3.8 at 5.2 eV and 4.0 at 8.9 eV.", "Sunlight (AM1.5G) offers 1.3 mA/cm² above the band gap of 3.12 eV, of which a film 500 nm thick on a mirror, with no reflection at its front, absorbs 0.1. With only the radiative loss of a perfect absorber with that gap, a film's efficiency would be 0.3%.", "The remaining notes are on the crystal's structure and ground state.", "The crystal's relaxation began in space group Ima2 with 18 atoms in the primitive cell, and ended within 0.03 Å of the higher symmetry of space group Imma."]}, "run_times": {"this_property": ["HSE06 single point with band energies (36 atoms, 18 k-points, bands at 7 k-points, spin-polarised): 67 s on 32 vCPUs (AMD EPYC).", "r²SCAN+U single point with independent-particle optics, 2 runs (36 atoms, 72 k-points, spin-polarised): 91 s (1 k-point for the optics, 113 empty bands) and 37 min (177 empty bands) on 16 vCPUs (AMD EPYC).", "Together these used 11 vCPU-hours."]}}